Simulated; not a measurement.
{"case": "Se in place of Si at the interface of C54-TiSi₂(111) on Si(001)", "method": "The results below are calculated by density functional theory, and not measured. Each follows the name of its functional. The learned potential PET-MAD relaxed 312 starting structures. From its lowest, undistorted sites and displacements of the best, r²SCAN in our DFT code (PAW, 500 eV, Gaussian smearing of 0.1 eV) relaxed 31 to 0.02 eV/Å on a shifted 3×2 k-mesh, and gave the listed sites' values on 6×4. The slab has a dipole correction. Its two ends are held, at the distance that PET-MAD's relaxation or else the clean cell gave, unless r²SCAN's stress across it was over 0.3 GPa and so reset that. HSE06, also in our DFT code, ran on the whole cell at r²SCAN's structures. Its value is its difference from r²SCAN on 3×2, added to r²SCAN's. Taking that on 2×1 instead moves the energies and shifts that are given by up to 0.03 eV. For 5 of HSE06's sites our DFT code warned that a state with a gap or unpaired electrons might lie lower, which wasn't pursued. Band edges are the bulk crystal's in the same functional, placed in the cell by the potential at its atoms. For the lower density, only each region's lowest site, and any undistorted rival of a distorted one, were relaxed again by r²SCAN in a wider cell, with spin where they had it and values on 3×3. The meshes leave a change of under about 0.03 eV between the densities unresolved. A site has spin only where a moment is given. Nothing has spin–orbit coupling.", "check_against_measurements": "This method failed its check against measurements: r²SCAN missed 14 segregation and partition energies at silicides and germanides by 0.46 eV (root mean square), against 0.28 eV for guessing zero, though nearly all of those rest on one study each and about half weren't at equilibrium. Its shifts at the lowest site missed 22 measured changes in the effective barrier, mostly at unknown densities of dopant, by 0.26 eV, against 0.29 eV for guessing no change, and had the right sign for only 11 of the 15 that were 0.1 eV or more. No measurement tested the segregation energy from the semiconductor's interior, which site is lowest, the barriers themselves, or any value in HSE06 or at the lower density.", "numerical_checks": "In 24 cases at contacts, r²SCAN single points in VASP came within 0.08 eV of our DFT code's for one segregation energy each and any shift, and a finer k-mesh moved those by up to 0.04 eV. A longer search found no lower site for that energy but for a form of Se in Si that only a dense sheet can take. A slab thinner by a fifth moved four dopants' energies at one contact by up to 0.07 eV from the semiconductor's interior and 0.13 eV from the metal's.", "limits": "This is one ordered interface at 0 K, with one dopant atom in each cell. It has no steps, dislocations, vacancies, clusters or second phases, which can dominate a real sample, and nothing tests whether so much of the dopant would dissolve.", "interface": "Calculated figures here are r²SCAN's, unless another method is named. C54-TiSi₂ (space group Fddd, with a = 8.23, b = 4.78 and c = 8.52 Å before straining) is laid with its (111) face on Si(001), and its [1 0 −1] direction along the semiconductor's [1 1 0]. The semiconductor has r²SCAN's own lattice, and the contact is strained to fit it, by −2.5% along that direction and +1.2% across it, with a shear strain of 1.3%. That leaves it under a mean compression of 1.7 GPa, which a relaxed film lacks. That stress raises a dopant's energy inside the contact by about 0.05 eV for each 5 Å³ that it adds, and does the opposite for one that shrinks the crystal. This orientation was picked because it fits a small cell, and needn't be the one in which a real film grows. The Si ends in a plane of 6 Si, with 2 bonds between those atoms. The next plane has 1 Si, and the one over it 4 Ti and 3 Si. At the interface, 1 Si lies off the contact's own sites, and is counted with it. The bonds from the semiconductor to the contact, up to 1.2 times the sum of the covalent radii, are 19 Si–Ti of 2.52 to 3.12 Å and 5 Si–Si of 2.36 to 2.57 Å. The slab has 30 Å of the semiconductor under 16 Å of the contact. The contact's far face is held on the strained crystal's sites, and is bare. Hydrogen closes every bond of the semiconductor's far face. The learned potential PET-MAD searched over where each crystal ends and how the two lie, with single atoms of Ti and Si added or removed, and r²SCAN relaxed 10 of its lowest structures. The lowest of those was taken. Short anneals with that potential then found no lower arrangement of the same atoms. The search may have missed a lower structure, and kept only abrupt ones, so any mixing or further reaction of the two crystals is left out. The structure wasn't compared with a measured one.", "definitions": "The segregation energy is that of the cell with Se on the lowest site found at the interface, less that with it on the lowest found in one side's interior, both in place of Si. It is negative where the dopant prefers the interface, which reaches from about 4.0 Å under the boundary to 3.9 Å over it. The boundary is the height at which Si, below, meets C54-TiSi₂. The energies in sites count from that lowest site at the interface. Every cell is neutral and has one dopant, so in an interior too the dopants form a sheet. Its carriers can pass to the other side, 1 to 2 nm away, so that reference isn't a bulk crystal's at a set Fermi level. The shift is the doped cell's barrier for electrons less the clean cell's, from the electrostatic potential at the deep atoms of each side, so that it includes any band bending in the first 1 to 2 nm. The barrier for holes changes by as much the other way. A barrier lies between the Fermi level and a band edge of bulk Si, and is negative where the Fermi level is in that band. Se was also tried in place of Ti or as an interstitial, with DFT only where the potential put that near the lowest. Sites that replace different atoms are compared at the chemical potentials that the crystals Si and TiSi₂ set.", "dopant_density_in_1e14_per_cm2": 1.12, "segregation_energy_eV": {"from the interior of Si": {"r2SCAN": -1.94, "HSE06": -2.08}, "from the interior of C54-TiSi₂": {"r2SCAN": -0.73, "HSE06": -0.71}}, "electron_barrier_shift_eV": {"r2SCAN": 0.02, "HSE06": 0.01}, "lowest_site_at_the_interface": {"relaxed_in": "r2SCAN", "place": "the second atomic layer of C54-TiSi₂", "sort": "in place of Si", "height_over_the_boundary_A": 0.5, "neighbours": "4 Ti at 2.54 to 2.96 Å and 3 Si at 2.72 to 2.95 Å", "replaces_atom": 164}, "partition_energy_eV": {"inside C54-TiSi₂ less inside Si": {"r2SCAN": -1.22, "HSE06": -1.37}}, "barriers_eV": {"r2SCAN": {"clean": {"for electrons": 0.34, "for holes": 0.44}, "doped": {"for electrons": 0.36, "for holes": 0.42}}, "HSE06": {"clean": {"for electrons": 0.49, "for holes": 0.66}, "doped": {"for electrons": 0.5, "for holes": 0.65}}}, "at_a_lower_density_in_r2SCAN": {"dopant_density_in_1e14_per_cm2": 0.56, "segregation_energy_eV": {"from the interior of Si": -2.02, "from the interior of C54-TiSi₂": -0.69}, "electron_barrier_shift_eV": 0.01, "neighbours_at_the_interface": "4 Ti at 2.54 to 2.93 Å and 2 Si at 2.71 to 2.77 Å"}, "sites": [{"relaxed_in": "r2SCAN", "place": "the interior of Si", "sort": "in place of Si", "height_over_the_boundary_A": -14.2, "neighbours": "4 Si at 2.49 to 2.62 Å", "replaces_atom": 87, "counts_as_the_interface": false, "energy_eV": {"r2SCAN": 1.94, "HSE06": 2.08}, "raises_the_upper_ends_levels_against_the_lowers_by_eV": {"r2SCAN": 0.39}}, {"relaxed_in": "r2SCAN", "place": "the seventh atomic layer of Si", "sort": "in place of Si", "height_over_the_boundary_A": -8.8, "neighbours": "4 Si at 2.47 to 2.64 Å", "replaces_atom": 102, "counts_as_the_interface": false, "energy_eV": {"r2SCAN": 1.87}, "raises_the_upper_ends_levels_against_the_lowers_by_eV": {"r2SCAN": 0.35}}, {"relaxed_in": "r2SCAN", "place": "the third atomic layer of Si", "sort": "in place of Si", "height_over_the_boundary_A": -3.4, "neighbours": "3 Si at 2.39 to 2.50 Å", "replaces_atom": 128, "largest_move_of_another_atom_A": 0.9, "counts_as_the_interface": true, "energy_eV": {"r2SCAN": 0.51, "HSE06": 0.44}, "electron_barrier_shift_eV": {"r2SCAN": -0.23, "HSE06": -0.31}}, {"relaxed_in": "r2SCAN", "place": "the first atomic layer of Si", "sort": "in place of Si", "height_over_the_boundary_A": -0.7, "neighbours": "1 Si at 2.33 Å and 2 Ti at 2.61 to 2.63 Å", "replaces_atom": 146, "an_atom_beside_it_bonds_to_one_beside_its_copy_in_the_next_cell": true, "largest_move_of_another_atom_A": 0.9, "counts_as_the_interface": true, "energy_eV": {"r2SCAN": 0.09}, "electron_barrier_shift_eV": {"r2SCAN": null}}, {"relaxed_in": "r2SCAN", "place": "the first atomic layer of Si", "sort": "in place of Si", "height_over_the_boundary_A": -0.5, "neighbours": "2 Si at 2.40 to 2.75 Å and 3 Ti at 2.56 to 2.98 Å", "replaces_atom": 130, "largest_move_of_another_atom_A": 1.3, "counts_as_the_interface": true, "energy_eV": {"r2SCAN": 0.06, "HSE06": 0.09}, "electron_barrier_shift_eV": {"r2SCAN": -0.04, "HSE06": -0.06}}, {"relaxed_in": "r2SCAN", "place": "the first atomic layer of Si", "sort": "in place of Si", "height_over_the_boundary_A": -0.5, "neighbours": "1 Si at 2.45 Å and 3 Ti at 2.53 to 2.74 Å", "replaces_atom": 138, "an_atom_beside_it_bonds_to_one_beside_its_copy_in_the_next_cell": true, "largest_move_of_another_atom_A": 0.7, "counts_as_the_interface": true, "energy_eV": {"r2SCAN": 0.09}, "electron_barrier_shift_eV": {"r2SCAN": null}}, {"relaxed_in": "r2SCAN", "place": "the second atomic layer of C54-TiSi₂", "sort": "in place of Si", "height_over_the_boundary_A": 0.5, "neighbours": "4 Ti at 2.54 to 2.96 Å and 3 Si at 2.72 to 2.95 Å", "replaces_atom": 164, "counts_as_the_interface": true, "energy_eV": {"r2SCAN": 0.0, "HSE06": 0.0}, "electron_barrier_shift_eV": {"r2SCAN": 0.02, "HSE06": 0.01}}, {"relaxed_in": "r2SCAN", "place": "the interior of C54-TiSi₂", "sort": "in place of Si", "height_over_the_boundary_A": 6.9, "neighbours": "5 Ti at 2.51 to 2.80 Å and 3 Si at 2.62 to 2.76 Å", "replaces_atom": 191, "counts_as_the_interface": false, "energy_eV": {"r2SCAN": 0.77}}, {"relaxed_in": "r2SCAN", "place": "the interior of C54-TiSi₂", "sort": "in place of Si", "height_over_the_boundary_A": 8.0, "neighbours": "5 Ti at 2.49 to 2.78 Å and 3 Si at 2.65 to 2.76 Å", "replaces_atom": 228, "counts_as_the_interface": false, "energy_eV": {"r2SCAN": 0.73, "HSE06": 0.71}}], "change_in_an_electrons_potential_energy": {"about": "In r²SCAN, with the dopant on that lowest site: the median over the other atoms in slices of 4 Å, against the deep atoms of Si.", "height_over_the_boundary_A": [-30, -26, -22, -18, -14, -10, -6, -2, 2, 6, 10, 14], "eV": [0.0, 0.0, 0.0, 0.0, 0.0, 0.0, 0.0, -0.02, -0.04, -0.02, -0.02, -0.02]}, "why_null": ["For a shift in sites: a site's form may exist only in a dense sheet, and no wider cell bore it out."], "structures": {"about": "Cartesian positions in Å, both relaxed in r²SCAN. The doped one has the lowest site at the interface, and began from PET-MAD's relaxed structure. Atoms count from 1.", "cell": [[7.6993, 0.0, 0.0], [0.0, 11.5489, 0.0], [0.0, 0.0, 60.6625]], "boundary_z": 38.3, "held_atoms": [1, 2, 9, 10, 17, 18, 25, 26, 33, 34, 41, 42, 49, 50, 51, 52, 53, 54, 55, 56, 57, 58, 59, 60, 203, 204, 205, 206, 219, 220, 221, 222, 235, 236, 237, 238, 251, 252, 253, 254], "clean": ["Si 1.613 9.619 7.873", "Si 1.961 11.544 9.159", "Si 3.881 7.694 10.517", "Si 3.844 9.618 11.877", "Si 5.769 5.768 13.237", "Si 5.772 7.693 14.598", "Si 7.697 3.843 15.958", "Si 7.697 5.767 17.319", "Si 1.613 1.920 7.873", "Si 1.961 3.844 9.159", "Si 3.881 11.543 10.518", "Si 3.844 1.919 11.877", "Si 5.769 9.618 13.237", "Si 5.772 11.542 14.598", "Si 7.697 7.692 15.958", "Si 7.697 9.617 17.319", "Si 1.613 5.769 7.873", "Si 1.961 7.694 9.159", "Si 3.881 3.844 10.517", "Si 3.844 5.769 11.877", "Si 5.769 1.918 13.237", "Si 5.772 3.843 14.597", "Si 7.697 11.542 15.958", "Si 7.697 1.918 17.319", "Si 5.462 9.619 7.874", "Si 5.810 11.544 9.159", "Si 0.032 7.694 10.517", "Si 7.694 9.618 11.877", "Si 1.920 5.768 13.237", "Si 1.922 7.693 14.597", "Si 3.847 3.843 15.957", "Si 3.847 5.767 17.319", "Si 5.462 1.920 7.873", "Si 5.811 3.844 9.159", "Si 0.032 11.543 10.517", "Si 7.694 1.919 11.877", "Si 1.920 9.618 13.237", "Si 1.922 11.542 14.597", "Si 3.847 7.692 15.958", "Si 3.847 9.617 17.319", "Si 5.462 5.769 7.874", "Si 5.810 7.694 9.159", "Si 0.032 3.844 10.517", "Si 7.694 5.769 11.877", "Si 1.920 1.918 13.237", "Si 1.922 3.843 14.597", "Si 3.847 11.542 15.958", "Si 3.847 1.918 17.318", "H 0.140 9.620 7.670", "H 2.180 9.618 6.500", "H 0.139 1.919 7.671", "H 2.179 1.920 6.500", "H 0.139 5.769 7.670", "H 2.180 5.769 6.500", "H 6.028 9.619 6.500", "H 3.989 9.619 7.672", "H 3.989 1.919 7.672", "H 6.028 1.919 6.500", "H 6.028 5.769 6.500", "H 3.989 5.769 7.673", "Si 1.922 1.918 18.679", "Si 1.922 3.842 20.042", "Si 3.847 11.541 21.400", "Si 3.848 1.915 22.763", "Si 5.773 9.617 24.120", "Si 5.771 11.537 25.488", "Si 7.699 7.697 26.848", "Si 7.698 9.619 28.219", "Si 1.932 5.773 29.555", "Si 1.918 7.683 30.941", "Si 3.842 3.825 32.275", "Si 1.922 5.766 18.680", "Si 1.922 7.691 20.041", "Si 3.847 3.842 21.404", "Si 3.848 5.766 22.766", "Si 5.772 1.914 24.126", "Si 5.774 3.837 25.489", "Si 7.696 11.537 26.847", "Si 0.001 1.908 28.211", "Si 1.924 9.614 29.587", "Si 1.938 11.531 30.966", "Si 3.855 7.686 32.285", "Si 1.922 9.616 18.680", "Si 1.923 11.542 20.039", "Si 3.847 7.690 21.402", "Si 3.847 9.617 22.761", "Si 5.773 5.765 24.128", "Si 5.775 7.696 25.483", "Si 0.002 3.836 26.849", "Si 0.001 5.767 28.201", "Si 1.923 1.901 29.579", "Si 1.928 3.847 30.904", "Si 3.872 0.005 32.345", "Si 5.771 1.918 18.679", "Si 5.771 3.842 20.041", "Si 7.696 11.542 21.398", "Si 7.696 1.914 22.763", "Si 1.921 9.619 24.119", "Si 1.923 11.538 25.488", "Si 3.843 7.698 26.831", "Si 3.843 9.607 28.213", "Si 5.761 5.772 29.539", "Si 5.775 7.672 30.925", "Si 7.695 3.896 32.238", "Si 5.772 5.767 18.680", "Si 5.772 7.691 20.041", "Si 7.696 3.840 21.403", "Si 7.696 5.765 22.763", "Si 1.922 1.913 24.123", "Si 1.921 3.838 25.482", "Si 3.847 11.536 26.853", "Si 3.846 1.913 28.212", "Si 5.768 9.608 29.574", "Si 5.761 11.537 30.927", "Si 7.689 7.646 32.308", "Si 5.771 9.616 18.679", "Si 5.771 11.542 20.038", "Si 7.696 7.691 21.402", "Si 7.696 9.619 22.759", "Si 1.921 5.765 24.123", "Si 1.918 7.695 25.477", "Si 3.844 3.836 26.844", "Si 3.842 5.775 28.182", "Si 5.775 1.917 29.570", "Si 5.760 3.863 30.905", "Si 7.678 11.518 32.282", "Si 3.830 5.750 33.620", "Si 5.869 1.981 35.017", "Si 5.734 3.862 36.501", "Si 0.124 11.241 37.838", "Si 3.899 9.591 33.672", "Si 5.705 5.711 35.012", "Si 5.696 7.583 36.441", "Si 7.649 4.513 37.838", "Si 3.860 1.950 33.712", "Si 5.806 9.567 35.093", "Si 5.909 0.021 36.325", "Si 0.091 7.155 37.721", "Si 0.005 5.739 33.724", "Si 1.812 1.990 34.929", "Si 1.864 3.818 36.444", "Si 3.823 0.622 37.142", "Si 7.676 9.575 33.644", "Si 1.980 5.737 35.074", "Si 1.965 7.712 36.377", "Si 3.824 2.926 37.617", "Si 7.666 1.963 33.528", "Si 1.930 9.582 34.946", "Si 1.792 0.007 36.178", "Si 3.771 7.650 37.939", "Ti 1.725 3.331 39.183", "Ti 4.665 9.131 40.071", "Si 3.154 7.198 40.528", "Si 3.262 5.378 38.974", "Si 2.482 4.306 41.379", "Ti 2.464 0.499 42.938", "Ti 5.565 6.344 43.834", "Si 4.046 4.374 44.209", "Si 4.740 5.311 41.680", "Si 3.982 2.467 42.602", "Ti 5.539 0.287 39.170", "Ti 0.909 6.141 40.026", "Si 6.990 4.340 40.477", "Si 7.066 2.334 39.066", "Si 6.293 1.379 41.383", "Ti 6.310 9.157 42.975", "Ti 1.717 3.456 43.843", "Si 0.180 1.515 44.238", "Si 0.859 2.430 41.706", "Si 0.127 11.156 42.688", "Ti 1.539 9.011 39.182", "Ti 4.736 3.364 40.068", "Si 3.208 1.419 40.447", "Si 3.116 11.001 39.068", "Si 2.390 10.050 41.391", "Ti 2.454 6.279 42.959", "Ti 5.562 0.557 43.862", "Si 4.027 10.153 44.234", "Si 4.690 11.066 41.708", "Si 3.981 8.251 42.633", "Ti 5.570 6.324 39.160", "Ti 0.888 0.459 40.163", "Si 7.080 10.033 40.670", "Si 6.706 9.175 38.554", "Si 6.286 7.250 41.322", "Ti 6.304 3.389 42.945", "Ti 1.711 9.206 43.854", "Si 0.184 7.255 44.225", "Si 0.868 8.129 41.669", "Si 0.132 5.358 42.611", "Si 3.283 1.521 45.115", "Ti 3.290 9.270 46.703", "Ti 6.403 3.544 47.595", "Si 4.872 1.588 47.964", "Si 5.558 2.528 45.438", "Si 4.819 11.232 46.355", "Si 4.126 10.286 48.872", "Ti 4.119 6.479 50.450", "Ti 7.243 0.750 51.350", "Si 5.714 10.343 51.711", "Si 6.411 11.287 49.181", "Si 5.654 8.439 50.104", "Si 4.971 7.536 52.580", "Ti 4.974 3.731 54.163", "Si 7.246 8.537 52.907", "Si 6.501 5.692 53.809", "Si 7.137 10.178 45.141", "Ti 7.141 6.381 46.703", "Ti 2.553 0.657 47.596", "Si 1.024 10.248 47.968", "Si 1.709 11.179 45.443", "Si 0.969 8.343 46.348", "Si 0.275 7.399 48.870", "Ti 0.271 3.592 50.449", "Ti 3.393 9.412 51.350", "Si 1.865 7.455 51.710", "Si 2.560 8.399 49.181", "Si 1.805 5.549 50.106", "Si 1.121 4.649 52.580", "Ti 1.124 0.843 54.163", "Si 3.396 5.649 52.907", "Si 2.651 2.805 53.809", "Si 3.284 7.298 45.125", "Ti 3.294 3.498 46.695", "Ti 6.403 9.315 47.602", "Si 4.873 7.357 47.967", "Si 5.558 8.289 45.449", "Si 4.818 5.463 46.340", "Si 4.127 4.511 48.867", "Ti 4.120 0.705 50.452", "Ti 7.243 6.523 51.352", "Si 5.715 4.566 51.711", "Si 6.410 5.513 49.181", "Si 5.655 2.664 50.102", "Si 4.971 1.762 52.580", "Ti 4.974 9.505 54.163", "Si 7.246 2.762 52.907", "Si 6.501 11.466 53.809", "Si 7.133 4.417 45.113", "Ti 7.140 0.613 46.700", "Ti 2.555 6.428 47.599", "Si 1.020 4.477 47.970", "Si 1.712 5.407 45.443", "Si 0.973 2.573 46.355", "Si 0.277 1.624 48.869", "Ti 0.271 9.368 50.449", "Ti 3.395 3.637 51.348", "Si 1.866 1.680 51.710", "Si 2.560 2.625 49.179", "Si 1.805 11.325 50.103", "Si 1.121 10.423 52.580", "Ti 1.124 6.618 54.163", "Si 3.396 11.424 52.907", "Si 2.651 8.579 53.809"], "doped": ["Si 1.613 9.619 7.814", "Si 1.961 11.544 9.099", "Si 3.882 7.696 10.461", "Si 3.848 9.621 11.822", "Si 5.774 5.772 13.184", "Si 5.778 7.698 14.546", "Si 7.704 3.850 15.909", "Si 7.706 5.775 17.272", "Si 1.613 1.920 7.814", "Si 1.961 3.844 9.099", "Si 3.882 11.545 10.461", "Si 3.848 1.922 11.822", "Si 5.774 9.622 13.184", "Si 5.778 11.547 14.547", "Si 7.704 7.699 15.909", "Si 7.706 9.624 17.272", "Si 1.613 5.769 7.814", "Si 1.961 7.694 9.099", "Si 3.882 3.846 10.460", "Si 3.848 5.771 11.822", "Si 5.774 1.923 13.184", "Si 5.778 3.848 14.546", "Si 7.704 11.549 15.909", "Si 7.706 1.926 17.272", "Si 5.462 9.619 7.814", "Si 5.810 11.544 9.100", "Si 0.033 7.696 10.460", "Si 7.698 9.621 11.822", "Si 1.924 5.772 13.184", "Si 1.929 7.698 14.546", "Si 3.854 3.850 15.909", "Si 3.856 5.775 17.272", "Si 5.462 1.920 7.814", "Si 5.811 3.844 9.100", "Si 0.033 11.545 10.460", "Si 7.698 1.921 11.822", "Si 1.924 9.622 13.184", "Si 1.929 11.547 14.546", "Si 3.854 7.699 15.909", "Si 3.856 9.624 17.271", "Si 5.462 5.769 7.814", "Si 5.810 7.694 9.100", "Si 0.033 3.846 10.461", "Si 7.698 5.771 11.821", "Si 1.924 1.923 13.184", "Si 1.929 3.848 14.546", "Si 3.854 11.549 15.909", "Si 3.856 1.926 17.271", "H 0.140 9.620 7.611", "H 2.180 9.619 6.441", "H 0.139 1.919 7.612", "H 2.179 1.920 6.441", "H 0.139 5.769 7.611", "H 2.180 5.769 6.441", "H 6.028 9.619 6.441", "H 3.989 9.619 7.613", "H 3.989 1.920 7.612", "H 6.028 1.920 6.441", "H 6.028 5.769 6.441", "H 3.989 5.769 7.613", "Si 1.933 1.927 18.635", "Si 1.935 3.852 19.999", "Si 3.861 11.552 21.359", "Si 3.863 1.928 22.723", "Si 5.789 9.630 24.084", "Si 5.788 11.553 25.450", "Si 7.719 7.712 26.817", "Si 7.720 9.639 28.185", "Si 1.953 5.784 29.529", "Si 1.939 7.703 30.902", "Si 3.869 3.831 32.256", "Si 1.932 5.776 18.635", "Si 1.935 7.701 19.998", "Si 3.861 3.854 21.362", "Si 3.864 5.779 22.726", "Si 5.788 1.928 24.087", "Si 5.792 3.852 25.451", "Si 7.715 11.554 26.811", "Si 0.022 1.927 28.174", "Si 1.945 9.639 29.555", "Si 1.961 11.557 30.939", "Si 3.876 7.706 32.242", "Si 1.933 9.625 18.635", "Si 1.935 11.551 19.996", "Si 3.861 7.702 21.360", "Si 3.863 9.628 22.722", "Si 5.790 5.780 24.091", "Si 5.793 7.709 25.450", "Si 0.021 3.853 26.811", "Si 0.023 5.780 28.170", "Si 1.943 1.921 29.546", "Si 1.951 3.858 30.885", "Si 3.902 0.038 32.312", "Si 5.782 1.927 18.634", "Si 5.784 3.852 19.998", "Si 7.709 11.553 21.357", "Si 7.711 1.927 22.723", "Si 1.937 9.632 24.082", "Si 1.941 11.554 25.450", "Si 3.862 7.714 26.801", "Si 3.864 9.626 28.180", "Si 5.784 5.786 29.510", "Si 5.801 7.692 30.890", "Si 7.716 3.910 32.221", "Si 5.782 5.776 18.635", "Si 5.784 7.701 19.997", "Si 7.709 3.852 21.361", "Si 7.711 5.778 22.723", "Si 1.939 1.927 24.084", "Si 1.941 3.853 25.444", "Si 3.866 11.553 26.817", "Si 3.867 1.931 28.180", "Si 5.790 9.630 29.542", "Si 5.789 11.562 30.895", "Si 7.715 7.670 32.275", "Si 5.782 9.625 18.634", "Si 5.784 11.551 19.995", "Si 7.709 7.703 21.360", "Si 7.711 9.630 22.720", "Si 1.937 5.780 24.085", "Si 1.936 7.709 25.444", "Si 3.863 3.852 26.809", "Si 3.863 5.789 28.153", "Si 5.799 1.938 29.535", "Si 5.784 3.878 30.880", "Si 7.702 11.545 32.260", "Si 3.848 5.771 33.577", "Si 5.905 1.997 35.047", "Si 5.763 3.935 36.493", "Si 0.152 11.003 37.824", "Si 3.930 9.618 33.618", "Si 5.717 5.743 34.971", "Si 5.704 7.615 36.396", "Si 7.714 4.753 37.764", "Si 3.895 1.964 33.716", "Si 5.826 9.586 35.045", "Si 5.935 -0.002 36.331", "Si 0.149 7.143 37.605", "Si 0.024 5.766 33.692", "Si 1.833 1.999 34.923", "Si 1.904 3.845 36.414", "Si 3.848 0.641 37.148", "Si 7.709 9.599 33.614", "Si 2.004 5.771 35.037", "Si 2.030 7.768 36.319", "Si 3.824 2.967 37.608", "Si 7.684 1.981 33.524", "Si 1.975 9.636 34.901", "Si 1.806 0.020 36.192", "Si 3.787 7.652 37.915", "Ti 1.688 3.349 39.169", "Ti 4.653 9.119 40.070", "Si 3.148 7.189 40.533", "Si 3.239 5.378 38.975", "Si 2.450 4.308 41.368", "Ti 2.457 0.495 42.934", "Ti 5.555 6.341 43.833", "Si 4.038 4.373 44.205", "Si 4.703 5.313 41.680", "Si 3.972 2.465 42.595", "Ti 5.567 0.286 39.181", "Ti 0.884 6.155 40.005", "Si 6.980 4.350 40.485", "Se 7.123 2.251 38.754", "Si 6.268 1.356 41.427", "Ti 6.306 9.151 42.968", "Ti 1.711 3.455 43.841", "Si 0.170 1.515 44.233", "Si 0.870 2.418 41.723", "Si 0.126 11.146 42.692", "Ti 1.558 8.989 39.174", "Ti 4.717 3.373 40.072", "Si 3.175 1.435 40.433", "Si 3.121 11.007 39.063", "Si 2.381 10.046 41.384", "Ti 2.452 6.276 42.956", "Ti 5.555 0.552 43.860", "Si 4.021 10.148 44.231", "Si 4.670 11.053 41.712", "Si 3.970 8.251 42.634", "Ti 5.541 6.303 39.170", "Ti 0.854 0.469 40.128", "Si 7.069 10.051 40.653", "Si 6.695 8.993 38.622", "Si 6.276 7.229 41.327", "Ti 6.299 3.392 42.919", "Ti 1.703 9.205 43.849", "Si 0.177 7.252 44.220", "Si 0.852 8.125 41.672", "Si 0.129 5.365 42.613", "Si 3.280 1.520 45.108", "Ti 3.288 9.269 46.702", "Ti 6.402 3.544 47.589", "Si 4.870 1.588 47.960", "Si 5.556 2.525 45.432", "Si 4.817 11.232 46.345", "Si 4.123 10.287 48.870", "Ti 4.119 6.477 50.448", "Ti 7.242 0.749 51.349", "Si 5.714 10.342 51.710", "Si 6.409 11.288 49.177", "Si 5.652 8.437 50.100", "Si 4.971 7.536 52.580", "Ti 4.974 3.731 54.163", "Si 7.246 8.537 52.907", "Si 6.501 5.692 53.809", "Si 7.132 10.176 45.136", "Ti 7.139 6.379 46.698", "Ti 2.550 0.657 47.595", "Si 1.018 10.249 47.965", "Si 1.707 11.174 45.443", "Si 0.966 8.343 46.348", "Si 0.273 7.398 48.868", "Ti 0.270 3.591 50.449", "Ti 3.392 9.412 51.349", "Si 1.864 7.455 51.711", "Si 2.558 8.398 49.182", "Si 1.803 5.550 50.102", "Si 1.121 4.649 52.580", "Ti 1.124 0.843 54.163", "Si 3.396 5.649 52.907", "Si 2.651 2.805 53.809", "Si 3.281 7.297 45.122", "Ti 3.291 3.495 46.690", "Ti 6.397 9.314 47.598", "Si 4.870 7.357 47.963", "Si 5.554 8.288 45.443", "Si 4.815 5.460 46.338", "Si 4.124 4.511 48.863", "Ti 4.119 0.706 50.449", "Ti 7.242 6.524 51.350", "Si 5.714 4.566 51.711", "Si 6.409 5.510 49.180", "Si 5.654 2.662 50.101", "Si 4.971 1.762 52.580", "Ti 4.974 9.505 54.163", "Si 7.246 2.762 52.907", "Si 6.501 11.466 53.809", "Si 7.127 4.417 45.101", "Ti 7.138 0.613 46.697", "Ti 2.551 6.428 47.597", "Si 1.019 4.476 47.966", "Si 1.707 5.407 45.442", "Si 0.971 2.571 46.352", "Si 0.273 1.624 48.866", "Ti 0.268 9.368 50.448", "Ti 3.393 3.638 51.345", "Si 1.865 1.680 51.710", "Si 2.557 2.623 49.179", "Si 1.804 11.324 50.103", "Si 1.121 10.423 52.580", "Ti 1.124 6.618 54.163", "Si 3.396 11.424 52.907", "Si 2.651 8.579 53.809"]}, "run_times": ["r²SCAN relaxation in our DFT code, 40 runs (254 to 255 atoms): 364 to 962 s each on 16 vCPUs (AMD EPYC).", "search of the dopant's sites with the learned potential PET-MAD (254 atoms): 1,482 s on 16 vCPUs (AMD EPYC).", "r²SCAN single point in our DFT code, 17 runs (2 to 254 atoms): 3 to 870 s each on 16 vCPUs (AMD EPYC).", "r²SCAN single point in our DFT code, 13 runs (254 to 508 atoms): 401 to 1,009 s each on 32 vCPUs (AMD EPYC).", "HSE06 single point in our DFT code, 12 runs (254 atoms): 156 to 596 s each on 32 vCPUs (AMD EPYC).", "r²SCAN relaxation in our DFT code, 4 runs (508 atoms): 716 to 952 s each on 32 vCPUs (AMD EPYC).", "r²SCAN band edges of a bulk crystal in our DFT code, 2 runs (2 atoms): 5 s each on 16 vCPUs (AMD EPYC).", "HSE06 band edges of a bulk crystal in our DFT code (2 atoms): 7 s on 16 vCPUs (AMD EPYC)."]}